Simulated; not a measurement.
{"formula": "La3BiSb2", "space_group": "Immm", "property": "relaxed structure and formation energy", "method": {"name": "r²SCAN+rVV10", "program": "dft", "known_error": "On compounds with a large volume per atom in our tests, it missed measured formation enthalpies by 0.06 eV per atom and volumes by 1.7% on average. Its competing phases and elements may have used one too. Put on one zero, their energies agreed within 0.13 meV per atom in nine of ten, but about one magnetic run in fifty ended in another state."}, "notes": ["A learned potential took the relaxation's first steps, and DFT finished it. No distortion of lower symmetry was looked for, except any that an order of spins or orbitals brings, so the crystal may be unstable against one.", "The values with spin–orbit coupling rest on a further run, with no atom moved. All the others leave it out.", "The hull is built from a list of measured and predicted phases of these elements, in the same method. Most of those were relaxed by a learned potential and then loosely by DFT, which in a few left the potential's cell as it was.", "Without spin–orbit coupling, which lowers free atoms of Tl, Pb, Bi and Po, the cohesive energy is too high.", "The states at the Fermi level are averaged over about 0.1 eV.", "A label such as La1 counts that element's sites, in the structure's order.", "The formation energy is relative to double hcp La, rhombohedral Bi and rhombohedral Sb.", "Our list of phases has no other structure of this formula, so none was compared."], "structure": {"cell": {"a": 4.64, "b": 6.563, "c": 13.922}, "sites": [["La", "2a", 0, 0, 0], ["La", "4i", 0, 0, 0.3307], ["Bi", "2d", 0.5, 0, 0.5], ["Sb", "4j", 0.5, 0, 0.166]], "relaxed_in": "r²SCAN+rVV10", "before_relaxation": {"source": "a calculated one from the Alexandria database", "space_group": "Immm", "cell": {"a": 4.656, "b": 6.577, "c": 13.951}, "sites": [["La", "2a", 0, 0, 0], ["La", "4i", 0, 0, 0.3301], ["Bi", "2d", 0.5, 0, 0.5], ["Sb", "4j", 0.5, 0, 0.1659]]}}, "values": {"formation_energy_eV_per_atom": -1.447, "energy_above_hull_meV_per_atom": 1, "cohesive_energy_eV_per_atom": 4.92, "band_gap_eV": 0.0, "states_at_fermi_level_per_eV_per_atom": 0.08, "unenhanced_sommerfeld_coefficient_mJ_per_K2_per_mol_of_atoms": 0.18, "density_g_per_cm3": 6.81, "volume_Å3_per_atom": 35.33, "magnetic_order": "none", "formation_energy_with_spin_orbit_eV_per_atom": -1.45, "band_gap_with_spin_orbit_eV": 0.0, "states_at_fermi_level_with_spin_orbit_per_eV_per_atom": 0.12, "dimensions_of_bonding": 3, "is_polar": false, "nearest_neighbours_Å": {"La–Sb": 3.26, "La–Bi": 3.28}, "neighbours": {"La1": "4 Sb at 3.27 Å and 2 Bi at 3.28 Å", "La2": "4 Sb (2 at 3.26 and 2 at 3.28 Å) and 2 Bi at 3.31 Å", "Bi": "6 La (2 at 3.28 and 4 at 3.31 Å) [octahedron]", "Sb": "6 La (2 at 3.26, 2 at 3.27 and 2 at 3.28 Å) [octahedron]"}, "lowest_mixture_of_other_formulas": [{"formula": "LaSb", "space_group": "Fm-3m", "share_of_atoms": 0.667, "formation_energy_eV_per_atom": -1.52, "structure_is_from": "the Materials Project"}, {"formula": "LaBi", "space_group": "Fm-3m", "share_of_atoms": 0.333, "formation_energy_eV_per_atom": -1.305, "structure_is_from": "the Materials Project"}], "energy_above_that_mixture_meV_per_atom": 1}, "notes_on_the_results": {"notes": ["The relaxed crystal is itself among the listed phases, one from Alexandria.", "No lower state came from starting with parallel spins.", "It has no gap, as the valence and conduction bands overlap, by at least 0.23 eV.", "With spin–orbit coupling it has no gap, as the valence and conduction bands overlap by at least 0.53 eV. Without it there is none, as they overlap by at least 0.23 eV. The two overlaps come from different k-points, so a change in them needn't all be the coupling's."]}, "run_times": {"relaxation_and_ground_state": ["The learned potential PET-MAD, first guess at the structure, which DFT may not use (6 atoms): 9 s on 4 vCPUs (Intel Xeon).", "r²SCAN+rVV10 single point, 4 runs (6 atoms): from 11 s (144 k-points, light settings) to 16 s (144 k-points, spin-polarised, light settings) on 4 vCPUs (AMD EPYC), summing to 51 s.", "r²SCAN+rVV10 relaxation, 2 runs (6 atoms): 9 s (200 k-points, 5 steps) and 15 s (432 k-points, 4 steps) on 16 vCPUs (AMD EPYC).", "r²SCAN+rVV10 single point with band energies, 2 runs (6 atoms, 192 k-points): 12 s (bands at 175 k-points) and 18 s (bands at 599 k-points) on 16 vCPUs (AMD EPYC).", "r²SCAN+rVV10 single point with band energies (6 atoms, 192 k-points, bands at 17 k-points): 13 s on 4 vCPUs (AMD EPYC).", "r²SCAN+rVV10 single point with density of states (6 atoms, 135 k-points, 1,080-point k-mesh for the density of states): 10 s on 16 vCPUs (AMD EPYC).", "r²SCAN+rVV10+SOC single point with density of states (6 atoms, 135 k-points, 1,080-point k-mesh for the density of states): 36 s on 16 vCPUs (AMD EPYC).", "r²SCAN+rVV10+SOC single point with band energies (6 atoms, 135 k-points, bands at 10 k-points): 14 s on 16 vCPUs (AMD EPYC).", "Together these used 35 vCPU-minutes."]}}